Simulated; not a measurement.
{"formula": "CdSnSbAs", "space_group": "I2_12_12_1", "property": "electric field gradients and quadrupole couplings", "method": {"name": "r²SCAN+rVV10", "program": "dft", "known_error": "In our tests on 74 crystals, 83 quadrupole couplings of various elements lay typically 10% from the measured ones, and within 25% four times in five, though small ones can be far off."}, "notes": ["The gradients are for atoms at rest. Vzz is the tensor's principal value of largest size. A coupling is the size of eQVzz/h, for the isotope's tabulated quadrupole moment Q (Stone, IAEA, INDC(NDS)-0833, 2021).", "Spin–orbit coupling is left out, which can move the gradients at and beside Sn and Sb. In our tests it moved some heavy elements' by next to nothing, and Bi's in Bi₂Se₃ by over half."], "caution": "Some of these results are doubtful; see the notes after them.", "structure": {"cell": {"a": 6.282, "b": 6.355, "c": 12.459}, "sites": [["Cd", "4c", 0, 0.25, 0.1119], ["Sn", "4c", 0, 0.25, 0.619], ["Sb", "4a", 0.758, 0, 0.25], ["As", "4b", 0.25, 0.9909, 0]], "relaxed_in": "r²SCAN+rVV10", "starting_structure": "a calculated one from the Open Quantum Materials Database"}, "values": {"sites": {"Cd": {"Vzz_1e21_V_per_m2": -2.11, "asymmetry": 0.5}, "Sn": {"Vzz_1e21_V_per_m2": -3.11, "asymmetry": 0.63}, "Sb": {"Vzz_1e21_V_per_m2": -24.6, "asymmetry": 0.73, "isotope": "121Sb", "quadrupole_coupling_size_MHz": 323, "highest_NQR_line_MHz": 89.3}, "As": {"Vzz_1e21_V_per_m2": -15.3, "asymmetry": 0.63, "Vzz_axis": "at 90° to its shortest bond (to Sn)", "isotope": "75As", "quadrupole_coupling_size_MHz": 115, "highest_NQR_line_MHz": 61.1}}}, "ground_state": {"method": "r²SCAN+rVV10", "program": "dft", "energy_above_hull_meV_per_atom": 21, "magnetic_order": "none"}, "notes_on_the_results": {"notes": ["By Löwdin's projections, As's p orbital along the axis of Vzz holds 1.57 electrons, and the two across it 1.22 each on average. These counts move charge from anions to cations, so they compare only between sites with like neighbours, and to about 0.03 electron. In our tests such counts followed large changes of a gradient, but not always those of about 10%.", "At Cd, Sn and Sb, a coarser mesh of k-points may change the gradient by up to a quarter, or by 0.04 × 10²¹ V/m² where it is small.", "The remaining notes are on the crystal's structure and ground state.", "The ground state's bands, in r²SCAN+rVV10, touch or overlap only slightly, and that functional can close a real gap."]}, "run_times": {"this_property": ["r²SCAN+rVV10 single point with electric field gradients, 2 runs (8 atoms): 29 s (768 k-points) and 34 s (1,600 k-points) on 16 vCPUs (AMD EPYC).", "r²SCAN+rVV10 single point (8 atoms, 360 k-points): 19 s on 16 vCPUs (AMD EPYC).", "Together these used 22 vCPU-minutes."]}}